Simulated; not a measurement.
{"formula": "PdZn2Al", "space_group": "P4/mmm", "property": "electric field gradients and quadrupole couplings", "method": {"name": "r²SCAN", "program": "our DFT code", "known_error": "In our tests on 74 crystals, 83 quadrupole couplings of various elements lay typically 10% from the measured ones, and within 25% four times in five, though small ones can be far off."}, "notes": ["The gradients are for atoms at rest. Vzz is the tensor's principal value of largest size. A coupling is the size of eQVzz/h, for the isotope's tabulated quadrupole moment Q (Stone, IAEA, INDC(NDS)-0833, 2021).", "The gradient at Pd is what is left of large parts that cancel. In our repeats of gradients over 0.3 × 10²¹ V/m² that passed our other checks, our DFT code's and VASP's sizes differed by over a quarter at 3 of 36 sites of Pd and 12 of 55 of Pt."], "caution": "Some of these results are doubtful; see the notes after them.", "structure": {"cell": {"a": 3.777, "c": 3.949}, "sites": [["Pd", "1a", 0, 0, 0], ["Zn", "2e", 0, 0.5, 0.5], ["Al", "1c", 0.5, 0.5, 0]], "relaxed_in": "r²SCAN", "starting_structure": "a calculated one from the Alexandria database"}, "values": {"sites": {"Pd": {"Vzz_1e21_V_per_m2": -1.53, "asymmetry": 0.0, "isotope": "105Pd", "quadrupole_coupling_size_MHz": 24.5, "highest_NQR_line_MHz": 7.35}, "Zn": {"Vzz_1e21_V_per_m2": 0.93, "asymmetry": 0.65, "isotope": "67Zn", "quadrupole_coupling_size_MHz": 2.75, "highest_NQR_line_MHz": 0.771}, "Al": {"Vzz_1e21_V_per_m2": 0.7, "asymmetry": 0.0, "Vzz_axis": "along c", "isotope": "27Al", "quadrupole_coupling_size_MHz": 2.48, "highest_NQR_line_MHz": 0.743}}}, "ground_state": {"method": "r²SCAN", "program": "our DFT code", "energy_above_hull_meV_per_atom": 78, "magnetic_order": "none"}, "notes_on_the_results": {"notes": ["By Löwdin's projections, Al's p orbital along the axis of Vzz holds 1.10 electrons, and the two across it 0.98 each on average. These counts move charge from anions to cations, so they compare only between sites with like neighbours, and to about 0.03 electron. In our tests an imbalance of under 0.2 electron followed the gradient poorly.", "At Pd and Zn, a coarser mesh of k-points may change the gradient by up to a quarter, or by 0.04 × 10²¹ V/m² where it is small."]}, "run_times": {"this_property": ["Our DFT code, r²SCAN single point with electric field gradients (4 atoms, 17,640 k-points): 36 s on 16 vCPUs (Intel Xeon).", "Our DFT code, r²SCAN single point with electric field gradients (4 atoms, 6,750 k-points): 35 s on 4 vCPUs (Intel Xeon).", "Our DFT code, r²SCAN single point (4 atoms, 3,564 k-points): 22 s on 4 vCPUs (Intel Xeon).", "Together these used 13 vCPU-minutes."]}}